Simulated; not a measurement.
{"formula": "VMoO2", "space_group": "Pc", "property": "core-level shift in X-ray photoemission", "of": {"line": "O 1s", "reference": "IrO₂, in space group 136"}, "method": {"name": "r²SCAN without a U or spin–orbit coupling, with a core electron lifted to the Fermi level on one atom in a supercell of 64 atoms, and the valence electrons relaxed (ΔSCF). Our own script subtracts the reference crystal's result", "program": "VASP 6.6.1", "known_error": "Our only tests on magnets were ten lines of Fe, Co, Ni, NiO, Co₃Sn₂S₂, CuBi₂O₄ and VN (to which r²SCAN gives moments), of which divalent Cu's lay 1.5 eV below the measured one, and the others from 0.7 below to 0.4 above, while in ionic oxides without moments most lines were about 1 eV too high."}, "notes": ["The spins were started in the crystal's antiferromagnetic order, but without its U. The reference, IrO₂, is calculated with no moments allowed, so any shift includes what the moments themselves do.", "The sites of O are numbered as the structure lists them, and a value without a site is the mean over its atoms.", "A positive shift is a higher binding energy than the reference's. The initial-state part is from the level's depth in the ground state, and the screening part is positive where the hole is screened less well than in the reference. Satellites, vibrations and surfaces are left out.", "The level's depth is from the crystal's own cell, and the screening part from two runs of the supercell with the same settings, with the hole and without. There the hole's atom is a species of its own, and the others may have softer PAW files.", "The reference was calculated at its measured structure.", "The remaining notes are on the crystal's structure and ground state.", "In r²SCAN+U, our DFT code puts Mo₂O₃, of which our lists have no measured sample, 0.2 eV per Mo below a mixture of Mo and MoO₂, with the metal at its fitted energy. VASP, whose U acts on other orbitals, puts it 0.1 eV above. So the energy of a reaction in which trivalent Mo changes its valence is unsure by a few tenths of an eV per Mo, which can bear on the energy above the hull.", "The gap in r²SCAN+U may be too narrow, but a U on Mo or W can also open a gap in a crystal that is really a metal.", "r²SCAN+U can choose the wrong magnetic order, or give one to a crystal that really has none.", "With a U, an order of the d orbitals can distort a crystal far more than it really does."], "caution": "Some of these results are doubtful; see the notes after them.", "values": {"binding_energy_from_the_fermi_level_eV": 529.94, "binding_energy_shift_eV": -0.06, "initial_state_part_eV": -0.58, "screening_part_eV": 0.52, "binding_energy_from_the_fermi_level_by_site_eV": {"O1": 529.93, "O2": 529.94}, "binding_energy_shift_by_site_eV": {"O1": -0.07, "O2": -0.06}, "initial_state_part_by_site_eV": {"O1": -0.55, "O2": -0.61}, "screening_part_by_site_eV": {"O1": 0.49, "O2": 0.55}, "counted_from": "the Fermi level", "reference_counted_from": "the Fermi level"}, "structure": {"cell": {"a": 6.547, "b": 3.053, "c": 5.258, "beta": 106.36}, "sites": [["V", "2a", 0, 0.2474, 0], ["Mo", "2a", 0.4992, 0.2992, 0.5022], ["O", "2a", 0.162, 0.2367, 0.3845], ["O", "2a", 0.837, 0.2738, 0.6134]], "relaxed_in": "r²SCAN+U (U = 1 eV on V and 2.7 eV on Mo)", "starting_structure": "a calculated one from the Alexandria database"}, "ground_state": {"method": "r²SCAN+U", "program": "our DFT code", "energy_above_hull_meV_per_atom": 243, "magnetic_order": "antiferromagnetic"}, "notes_on_the_results": {"notes": ["A magnetic oxide or halide that has no gap here may be a false metal, whose orbitals can rearrange throughout the supercell once the hole lowers the symmetry, and so make the hole too cheap. A cell of 32 atoms gives the same cost within 0.1 eV, which shows no sign of such a rearrangement. It doesn't tell whether the real crystal has a gap.", "Its ground state has a gap, but any that it has in VASP's r²SCAN is too narrow to be told from none on this mesh, so it is treated as a metal.", "The remaining notes are on the crystal's structure and ground state.", "The crystal's relaxation began in space group R-3m with 4 atoms in the primitive cell, and didn't keep that symmetry.", "The lowest calculated mixture of competing phases rests on the fitted energy of Mo, with which that metal's compounds are usually off by 0.1 eV for each of its atoms, and seldom by over 0.3. Alloys and other metal-rich compounds of Mo are left out in r²SCAN+U, and one of them might lower the mixture.", "A U works against bonds between atoms of Mo or W, and favours moments in their place: in our tests with r²SCAN, it removed the pairs of MoO₂'s measured structure, and took the real La₂Mo₂O₇ from 9 to 67 meV per atom above the hull. Here such atoms have moments and lie near enough to bond, so those moments, the structure and any gap may be false, and the crystal may seem more stable than it is."]}, "run_times": {"this_property": ["VASP, r²SCAN ground state with its core levels (16 atoms, 1,568 k-points, spin-polarised): 2.6 h on 32 vCPUs (AMD EPYC).", "VASP, r²SCAN ground state with its core levels (6 atoms, 1,408 k-points): 61 s on 16 vCPUs (AMD EPYC).", "VASP, r²SCAN ΔSCF core-level binding energy from a ground state and a core-hole run, 5 runs: from 15 min (48 atoms, 75 k-points) to 77 min (64 atoms, 30 k-points, spin-polarised) on 16 vCPUs, summing to 3.9 h.", "Together these used 146 vCPU-hours.", "Its runs, timed or not, include those on its reference."]}}